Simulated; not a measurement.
{"material": "amorphous Y₀.₇Sm₀.₃O₁.₅ on GaAs", "family": "amorphous insulators on silicon, germanium and other cubic channels", "design": {"channel": "GaAs", "host": "Y", "guest": "Sm", "share": 0.3, "nitrogen": 0}, "what": "one cell of amorphous Y₀.₇Sm₀.₃O₁.₅", "formula": "Sm12Y28O60", "method": "Quenched from the melt with the learned potential PET-MAD, which also gave the vibrations, and relaxed with its cell in r²SCAN (our DFT code). The gap with vibrations is from one snapshot, so its difference from the gap at rest is noisy. A gap is at Γ. It passes over one filled level for every 20 anions, and up to as many empty ones that are spread over fewer than ten atoms. The optical permittivity is from r²SCAN in VASP.", "check_against_measurements": {"summary": "This method failed its check, against internal photoemission from one group on 12 channels and photoemission from seven groups on silicon. Between channels, a change in the insulator's conduction edge over the channel's valence edge was 0.68 eV off (root mean square), where 0.5 was allowed and predicting no change gives 0.70. A change of insulator was 0.69 eV off for electrons, against 0.64, and 0.87 for holes, against 0.92. Without silica, both were about twice as far off as predicting no change. Against internal photoemission, the conduction edges of insulators other than silica lay 0.5 eV too low on silicon, on average, and 0.5 eV too high on germanium. Barriers for holes were 0.7 eV too high on average, and Al₂O₃'s and HfO₂'s on silicon 0.9 to 2.3 eV too high. Nine of the alloy channels weren't compared, SiGe among them. The channel's gap, which the barrier for electrons subtracts, is unchecked, as are the density, the permittivity and the bonds.", "properties": {}}, "known_limit": "Where our DFT code holds a lanthanide's 4f shell in the core, it uses pslibrary's PAW files with an added f projector. That projector was set by agreement with VASP, so a repeat in VASP isn't wholly independent.", "caveats": ["The learned potential treated Sm as Y. DFT has Sm with its 4f shell in the core, so the edges leave out any 4f levels.", "By our own rule, a cell is partly crystallised if its cations' strongest Bragg peak is over half a perfect crystal's. Glassy ones have 0.15 to 0.4 of it, and some lie between.", "The hybrid's gaps of these glasses can miss those of real films by about 2 eV either way. Silica's is 9.9 eV against a measured 8.9 (Afanas'ev and Stesmans, 2000)."], "quench_ps": 13.8, "partly_crystallised": false, "density_g_cm3": 5.625, "optical_permittivity_zz": 3.872, "gap_ev": {"r2scan": 4.157, "hse06": 5.12, "dielectric_dependent_pbe0": 5.924, "dielectric_dependent_pbe0_with_vibrations": 5.73}, "cations": {"Sm": {"anions_around": 6.417, "median_bond_angstrom": 2.361}, "Y": {"anions_around": 6.071, "median_bond_angstrom": 2.282}}, "largest_force_left_ev_angstrom": 0.04, "structure_from_learned_potential": {"lattice_angstrom": [[11.533, 0.0, 0.0], [0.0, 11.533, 0.0], [0.0, 0.0, 11.533]], "sites_fractional": [["O", 0.9307, 0.2904, 0.952], ["Sm", 0.3159, 0.3754, 0.2653], ["Y", 0.9625, 0.9674, 0.1308], ["Sm", 0.105, 0.1867, 0.3139], ["O", 0.661, 0.5321, 0.7999], ["O", 0.7278, 0.4006, 0.0275], ["O", 0.9305, 0.7273, 0.5285], ["Sm", 0.0761, 0.8148, 0.4183], ["Sm", 0.0671, 0.4028, 0.0365], ["Y", 0.3028, 0.5898, 0.0226], ["O", 0.9141, 0.3846, 0.2112], ["O", 0.4773, 0.1528, 0.4284], ["Y", 0.1936, 0.0212, 0.6163], ["Y", 0.5958, 0.2521, 0.3218], ["O", 0.2693, 0.9472, 0.7748], ["O", 0.9415, 0.1204, 0.2383], ["O", 0.9253, 0.5558, 0.0161], ["O", 0.5582, 0.726, 0.6712], ["Y", 0.5428, 0.3624, 0.0457], ["O", 0.5741, 0.2202, 0.9247], ["Y", 0.7307, 0.6513, 0.6746], ["Sm", 0.906, 0.8872, 0.6579], ["O", 0.3839, 0.7029, 0.9016], ["O", 0.9052, 0.5618, 0.7531], ["O", 0.4141, 0.6483, 0.4216], ["Y", 0.7103, 0.1541, 0.8007], ["O", 0.3496, 0.2089, 0.7159], ["Y", 0.8073, 0.3128, 0.5337], ["O", 0.9545, 0.4406, 0.5163], ["Y", 0.5558, 0.069, 0.0443], ["O", 0.413, 0.4543, 0.9328], ["O", 0.2158, 0.1398, 0.4701], ["Y", 0.5705, 0.5306, 0.3878], ["O", 0.5917, 0.1473, 0.6603], ["O", 0.3757, 0.0242, 0.0014], ["O", 0.5128, 0.9014, 0.3764], ["O", 0.6351, 0.3666, 0.4827], ["Y", 0.5481, 0.8034, 0.2147], ["O", 0.9102, 0.6253, 0.2791], ["O", 0.6393, 0.9031, 0.0914], ["O", 0.1076, 0.0288, 0.0201], ["Y", 0.0163, 0.1347, 0.8765], ["Y", 0.4263, 0.7911, 0.5509], ["O", 0.7678, 0.9147, 0.5175], ["Y", 0.2756, 0.3705, 0.8088], ["O", 0.0886, 0.1532, 0.7027], ["Sm", 0.2792, 0.6698, 0.2882], ["O", 0.8144, 0.782, 0.7943], ["O", 0.1716, 0.2592, 0.9281], ["Sm", 0.8309, 0.2329, 0.1129], ["O", 0.8045, 0.3003, 0.7202], ["O", 0.7043, 0.6146, 0.4919], ["Y", 0.4795, 0.5896, 0.7834], ["O", 0.1671, 0.4437, 0.6556], ["O", 0.6086, 0.9989, 0.8666], ["O", 0.8463, 0.0631, 0.0148], ["O", 0.3806, 0.5326, 0.194], ["O", 0.1391, 0.8073, 0.2293], ["O", 0.4132, 0.4446, 0.6746], ["Y", 0.2376, 0.7697, 0.8017], ["O", 0.1713, 0.5039, 0.9168], ["O", 0.7261, 0.1516, 0.4284], ["O", 0.1498, 0.7476, 0.984], ["O", 0.6658, 0.6655, 0.2578], ["O", 0.3705, 0.7768, 0.1604], ["Y", 0.7612, 0.9049, 0.9328], ["Y", 0.4348, 0.0505, 0.7781], ["Y", 0.0254, 0.4798, 0.3408], ["Y", 0.3466, 0.0222, 0.3811], ["O", 0.1669, 0.3626, 0.396], ["Sm", 0.8804, 0.0441, 0.4113], ["Y", 0.78, 0.5198, 0.1663], ["O", 0.9066, 0.8104, 0.0305], ["Sm", 0.0998, 0.2866, 0.5683], ["O", 0.9643, 0.2086, 0.4624], ["Sm", 0.8143, 0.4323, 0.8599], ["O", 0.1638, 0.2938, 0.169], ["O", 0.1444, 0.5491, 0.1831], ["Sm", 0.2454, 0.893, 0.079], ["Y", 0.0316, 0.5872, 0.6169], ["O", 0.4191, 0.2533, 0.1557], ["Y", 0.7973, 0.7415, 0.3899], ["O", 0.0257, 0.9633, 0.5296], ["O", 0.147, 0.6221, 0.4394], ["O", 0.3166, 0.6733, 0.6575], ["O", 0.2345, 0.0541, 0.2289], ["O", 0.6229, 0.4236, 0.2362], ["O", 0.4316, 0.9769, 0.5989], ["Y", 0.0199, 0.69, 0.1389], ["O", 0.9197, 0.8817, 0.3076], ["O", 0.4125, 0.4021, 0.4273], ["O", 0.8624, 0.0266, 0.7845], ["Y", 0.9649, 0.6935, 0.8809], ["Y", 0.6035, 0.0232, 0.5137], ["Sm", 0.4744, 0.2849, 0.5834], ["O", 0.6576, 0.1825, 0.1608], ["Y", 0.2606, 0.1648, 0.0637], ["O", 0.2532, 0.875, 0.4669], ["O", 0.0595, 0.7602, 0.7288], ["Y", 0.3022, 0.5216, 0.5384]]}, "structure_after_r2scan": {"lattice_angstrom": [[11.523, 0.157, -0.115], [0.157, 11.685, 0.014], [-0.115, 0.014, 11.522]], "sites_fractional": [["O", 0.9189, 0.2851, 0.9492], ["Sm", 0.317, 0.3901, 0.2564], ["Y", 0.9823, 0.9571, 0.1389], ["Sm", 0.113, 0.1907, 0.3188], ["O", 0.6523, 0.518, 0.7477], ["O", 0.6871, 0.5014, 0.0066], ["O", 0.8952, 0.7168, 0.5341], ["Sm", 0.051, 0.8019, 0.415], ["Sm", 0.061, 0.3958, 0.0301], ["Y", 0.3084, 0.5905, 0.0263], ["O", 0.926, 0.3897, 0.2007], ["O", 0.4755, 0.147, 0.4323], ["Y", 0.1913, 0.9936, 0.6182], ["Y", 0.5925, 0.2494, 0.3277], ["O", 0.268, 0.9215, 0.7919], ["O", 0.9547, 0.1155, 0.2379], ["O", 0.9302, 0.5583, 0.014], ["O", 0.5579, 0.7408, 0.7001], ["Y", 0.5452, 0.3977, 0.059], ["O", 0.6554, 0.2465, 0.9785], ["Y", 0.7239, 0.6618, 0.665], ["Sm", 0.8959, 0.8915, 0.6605], ["O", 0.3766, 0.7058, 0.9016], ["O", 0.8947, 0.564, 0.7544], ["O", 0.4049, 0.6308, 0.4182], ["Y", 0.7203, 0.1585, 0.8125], ["O", 0.3543, 0.2077, 0.7273], ["Y", 0.8063, 0.3179, 0.535], ["O", 0.9392, 0.4484, 0.506], ["Y", 0.5657, 0.0902, 0.0588], ["O", 0.4166, 0.4588, 0.925], ["O", 0.2145, 0.1246, 0.4867], ["Y", 0.5661, 0.5294, 0.3724], ["O", 0.5853, 0.1334, 0.6759], ["O", 0.3896, 0.0437, 0.9834], ["O", 0.5099, 0.8881, 0.3698], ["O", 0.6386, 0.3819, 0.4774], ["Y", 0.5453, 0.8018, 0.2008], ["O", 0.9186, 0.6355, 0.2802], ["O", 0.631, 0.909, 0.0896], ["O", 0.1232, 0.0252, 0.0191], ["Y", 0.018, 0.1275, 0.8839], ["Y", 0.457, 0.7711, 0.5431], ["O", 0.757, 0.9164, 0.5157], ["Y", 0.2787, 0.3722, 0.8137], ["O", 0.0893, 0.1212, 0.7094], ["Sm", 0.275, 0.7093, 0.2972], ["O", 0.8055, 0.7857, 0.8], ["O", 0.1684, 0.2545, 0.9254], ["Sm", 0.8247, 0.2246, 0.1201], ["O", 0.7986, 0.2972, 0.7172], ["O", 0.6412, 0.6646, 0.4882], ["Y", 0.48, 0.5858, 0.7809], ["O", 0.1602, 0.4426, 0.6613], ["O", 0.6098, 0.024, 0.8829], ["O", 0.8596, 0.0559, 0.0211], ["O", 0.4272, 0.5197, 0.1733], ["O", 0.1146, 0.819, 0.2226], ["O", 0.4039, 0.441, 0.6762], ["Y", 0.2327, 0.7416, 0.781], ["O", 0.1794, 0.5006, 0.9218], ["O", 0.7165, 0.1602, 0.4578], ["O", 0.1437, 0.7353, 0.9673], ["O", 0.6649, 0.6616, 0.2506], ["O", 0.3663, 0.7758, 0.1438], ["Y", 0.7616, 0.9096, 0.9434], ["Y", 0.4366, 0.0422, 0.7793], ["Y", 0.0271, 0.4812, 0.3431], ["Y", 0.3481, 0.0129, 0.39], ["O", 0.1731, 0.366, 0.4074], ["Sm", 0.8689, 0.0525, 0.4055], ["Y", 0.7859, 0.5315, 0.1616], ["O", 0.9116, 0.8103, 0.032], ["Sm", 0.1073, 0.2689, 0.5842], ["O", 0.9643, 0.2129, 0.4661], ["Sm", 0.796, 0.4383, 0.8582], ["O", 0.1701, 0.2976, 0.1667], ["O", 0.1729, 0.5584, 0.1947], ["Sm", 0.2699, 0.8872, 0.0054], ["Y", 0.0163, 0.578, 0.6147], ["O", 0.4376, 0.254, 0.1502], ["Y", 0.7772, 0.753, 0.3863], ["O", 0.0205, 0.9556, 0.526], ["O", 0.1324, 0.6165, 0.4513], ["O", 0.3343, 0.6639, 0.6477], ["O", 0.2512, 0.0726, 0.2384], ["O", 0.6563, 0.4047, 0.23], ["O", 0.4189, 0.9624, 0.5943], ["Y", 0.0287, 0.6829, 0.1303], ["O", 0.8953, 0.8843, 0.3067], ["O", 0.419, 0.3957, 0.4213], ["O", 0.8591, 0.0283, 0.7932], ["Y", 0.9591, 0.6946, 0.8774], ["Y", 0.5971, 0.0238, 0.5221], ["Sm", 0.4821, 0.2863, 0.5903], ["O", 0.6786, 0.1381, 0.2093], ["Y", 0.2657, 0.1627, 0.0685], ["O", 0.249, 0.8532, 0.4438], ["O", 0.0522, 0.7529, 0.7167], ["Y", 0.2945, 0.5135, 0.5327]]}, "run_times": ["r²SCAN and HSE06 on the channel's crystal in our DFT code (8 atoms): 46 s on 16 vCPUs (Intel Xeon).", "melt, quench and vibrations of the glass with PET-MAD, 6 runs (100 atoms): 1,070 to 2,047 s each on 4 vCPUs (AMD EPYC, Intel Xeon).", "r²SCAN relaxation of the glass in our DFT code, 6 runs (100 atoms): 304 to 587 s each on 16 vCPUs (AMD EPYC, Intel Xeon).", "levels of the glass in our DFT code, once with HSE06 and twice with dielectric-dependent PBE0, 6 runs (100 atoms): 270 to 549 s each on 16 vCPUs (AMD EPYC, Intel Xeon).", "melt and quench of the insulator on the channel with PET-MAD, 10 runs (225 atoms): 669 to 1,077 s each on 16 vCPUs (AMD EPYC, Intel Xeon).", "r²SCAN relaxation of the stack in our DFT code, 10 runs (225 atoms): 293 to 759 s each on 16 vCPUs (AMD EPYC, Intel Xeon)."]}